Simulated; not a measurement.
{"series": "Guests making the same hops into vacancies of amorphous Cu₅₀Zr₅₀, in which only the guest changes", "guest": "Re", "host": "amorphous Cu₅₀Zr₅₀", "what": "One Re atom on a site of Cu or Zr, hopping into a vacancy of that site's element beside it. A real glass needn't diffuse by vacancies, which can close up, above all when it's warm.", "method": "Plane-wave PAW DFT in our DFT code, in neutral cells at the host's own lattice, with a Gaussian smearing of 0.1 eV and no vibrational terms. r²SCAN relaxed the atoms to about 0.025 eV/Å, and ran climbing-image elastic bands to 0.06, at the one k-point (¼, ¼, ¼) and without the program's default test that a top has only one unstable direction. Its energies are single points with a search for lower electronic states, on a shifted 2×2×2 mesh, with a smooth cutoff centred on 510 eV, and are extrapolated to no smearing. PBEsol and RPBE have the same structures, scaled to the host's volume in that functional, with no relaxation or search of their own, so a very low barrier can come out negative. They start from r²SCAN's state, or for a foreign guest from V to Ni afresh, with a moment on it.", "search": "The learned potential PET-MAD-S 1.6 tried 96 random vacancies, each with up to three of its nearest like atoms. 54 stayed open at both ends of a hop with a barrier, and each took its easiest such hop. r²SCAN ran 12 of them for the host's own atom, and these are among those that it confirmed. So they aren't a fair sample of all its sites, and probably favour that atom over a guest. A guest starts from that atom's band. The potential also relaxed three bowed paths for it, and r²SCAN ran the lowest that went another way, if that was about as low. Other neighbours' hops, and the vacancy's way back round the guest, weren't tried.", "definitions": "The substitution energy is that of exchanging a host atom for the guest, with both elements as reservoirs. It and the binding count from any lower state to which the host relaxed once its atom was put back (host_settled_by_eV). A vacancy's formation energy is against its own element too. The binding is positive where the guest makes the vacancy cheaper to form. The barrier is the path's top over its start. The activation over the host's own atom is the guest's barrier, less that atom's on the same hop and less the binding. An element's reference is its crystal, relaxed in each functional: hexagonal close-packed Re; face-centred cubic Cu; hexagonal close-packed Zr. A rate is (kT/h) exp(−barrier/kT), with that prefactor assumed, for a guest that is already at the start. It ignores the hop back, and so is no rate of diffusion. Neighbours lie within 0.45 Å of the sum of the two covalent radii. Charges and volumes are Bader's, and are null where the program warned of unstable basins at or beside the guest, and for Be, whose charges proved erratic. Moments are Hirshfeld's, and in a host that is otherwise no magnet a small one on the cell alone may be an artefact. atoms_near lists those within 3.6 Å of the guest, by their x, y and z from it in Å. band is at the one k-point, and gives each image's distance of the guest from its start in Å, and its energy in eV. Of the other bands, an unfinished one was usually stopped as too high, so its top is no saddle, and one to no well ends under 0.05 eV below its top. band's_warnings are the program's own codes. estimated_change_at_a_relaxed_volume_eV comes from the pressures and the bulk modulus, and isn't included in any value.", "lab_check": "This missed its check. In 14 cases in glasses of metals alone, changes between guests in the main method's mean activation over the host's own atom were set against those in measured activation energies of diffusion (Hahn et al., 1987; Dörner and Mehrer, 1991; Sharma et al., 1994; Faupel et al., 2003). They were off by a mean of 0.28 eV, or 99% of their measured size, and 3 of the 6 over 0.3 eV had the right sign. No barrier, binding, substitution energy or vacancy's energy was checked by itself.", "known_errors": "Sites differ, and one guest's barriers in one host scatter by a median 60% of their mean. A missed path leaves a barrier too high. Twice as many bowed paths from another seed moved 48 barriers by a mean of 0.000 eV (0.0% of their mean size). Going from the one k-point to the mesh moved 1309 barriers of voids and vacancies by a mean of 0.05 eV (5% of their mean size), and a 3×3×3 mesh then moved 16 voids' barriers by a mean of 0.02 eV (1% of their mean size). VASP's r²SCAN, on the same structures, differed from 23 barriers by a mean of 0.005 eV (0.5% of their mean size). The test of a top's order left 13 voids' barriers unchanged, 12 of them in metallic glasses. Three more, in trial cells of nitrides, gave no comparison, as the repeat found a lower start. No larger cell was tried.", "the_host": {"cells": "3 periodic cells with no surface, chosen from four or five for a low energy and no strong Bragg peak, though so small a cell can be partly ordered or demixed. Learned potentials quenched them from the melt (NEP89, under 1 GPa, at about 1 and 6 K/ps). The learned PET-MAD-S 1.6 annealed each briefly and kept whichever of 530 or more local disturbances, swaps of unlike atoms among them, lowered it, and r²SCAN relaxed it to about zero stress. Such a glass can still settle further, and a deposited film can be more porous, less pure or crystalline.", "atoms_in_a_cell": {"Cu": 50, "Zr": 50}, "in_r²SCAN_without_spin": {"density_g_cm3": 7.39, "one_cell's_rough_bulk_modulus_GPa": 120, "states_at_the_Fermi_level_per_eV_and_atom": 0.82}}, "over_the_hops": {"on_Cu_sites": {"substitution_energy_eV": {"count": 3, "mean": {"r²SCAN": 0.23, "PBEsol": 0.35, "RPBE": 0.22}, "r²SCAN's_range": [-0.26, 0.48], "r²SCAN's_standard_error": 0.24, "methods'_agreement_beyond_0.05_eV": {"on_each_member's_sign": {"agree": 3, "disagree": 0}, "on_each_pair's_order": {"agree": 2, "disagree": 0, "too_close_to_tell": 1}}}, "binding_to_the_vacancy_eV": {"count": 1, "mean": {"r²SCAN": 0.16, "PBEsol": 0.22, "RPBE": 0.14}, "methods'_agreement_beyond_0.05_eV": {"on_each_member's_sign": {"agree": 1, "disagree": 0}}}, "barrier_eV": {"count": 1, "mean": {"r²SCAN": 0.55, "PBEsol": 0.62, "RPBE": 0.59}, "methods'_agreement_beyond_0.05_eV": {"on_each_member's_sign": {"agree": 1, "disagree": 0}}}, "activation_over_the_host's_own_atom_eV": {"count": 1, "mean": {"r²SCAN": -0.18, "PBEsol": -0.19, "RPBE": -0.05}, "methods'_agreement_beyond_0.05_eV": {"on_each_member's_sign": {"agree": 0, "disagree": 0, "too_close_to_tell": 1}}}}, "on_Zr_sites": {"substitution_energy_eV": {"count": 1, "mean": {"r²SCAN": 0.79, "PBEsol": 0.87, "RPBE": 0.87}, "methods'_agreement_beyond_0.05_eV": {"on_each_member's_sign": {"agree": 1, "disagree": 0}}}, "binding_to_the_vacancy_eV": null, "barrier_eV": null, "activation_over_the_host's_own_atom_eV": null}}, "hops": [{"hop": 1, "cell": 1, "between_sites_of": "Cu", "doubts": ["Some of these results are doubtful; see the notes after them."], "barrier_eV": {"r²SCAN": 0.55, "PBEsol": 0.62, "RPBE": 0.59}, "end_over_start_eV": {"r²SCAN": 0.51, "PBEsol": 0.59, "RPBE": 0.59}, "substitution_energy_eV": {"r²SCAN": 0.46, "PBEsol": 0.57, "RPBE": 0.45}, "binding_to_the_vacancy_eV": {"r²SCAN": 0.16, "PBEsol": 0.22, "RPBE": 0.14}, "activation_over_the_host's_own_atom_eV": {"r²SCAN": -0.18, "PBEsol": -0.19, "RPBE": -0.05}, "barrier_of_the_host's_own_atom_eV": {"r²SCAN": 0.57, "PBEsol": 0.59, "RPBE": 0.5}, "vacancy's_formation_energy_with_no_guest_eV": {"r²SCAN": 0.63, "PBEsol": 0.57, "RPBE": 0.49}, "log10_of_the_hop's_rate_per_s": {"100 °C": {"r²SCAN": 5.5, "PBEsol": 4.6, "RPBE": 4.9, "spread": 0.9}, "400 °C": {"r²SCAN": 9.1, "PBEsol": 8.5, "RPBE": 8.7, "spread": 0.6}}, "in_r²SCAN": {"with_no_vacancy": {"distance_from_the_site_Å": 0.2, "neighbours": {"Cu": {"count": 4, "shortest_Å": 2.51, "mean_Å": 2.73}, "Zr": {"count": 6, "shortest_Å": 2.66, "mean_Å": 2.74}}, "charge_e": null, "moment_μB": 0.0}, "at_the_start": {"neighbours": {"Cu": {"count": 5, "shortest_Å": 2.64, "mean_Å": 2.89}, "Zr": {"count": 6, "shortest_Å": 2.69, "mean_Å": 2.73}}, "charge_e": null, "moment_μB": 0.0, "atoms_near": "Cu -2.10 0.80 1.38; Zr 0.38 -1.17 2.39; Zr -1.97 0.93 -1.59; Zr -1.96 -1.83 0.33; Zr 1.78 1.85 -0.91; Zr 2.18 -1.60 -0.34; Cu 0.35 0.42 -2.77; Zr 0.23 1.98 2.05; Cu -0.43 -2.10 -1.90; Cu 2.51 0.58 1.48; Cu -1.02 2.96 -0.09"}, "at_the_top": {"neighbours": {"Cu": {"count": 3, "shortest_Å": 2.63, "mean_Å": 2.87}, "Zr": {"count": 7, "shortest_Å": 2.58, "mean_Å": 2.97}}, "charge_e": -1.54, "volume_Å³": 25.6, "moment_μB": 0.0, "atoms_near": "Zr 2.28 -1.04 0.61; Cu -0.90 -2.13 -1.25; Zr -2.05 1.67 -0.69; Cu -0.01 1.56 -2.28; Zr -2.24 -1.18 1.11; Zr 1.43 2.43 -0.15; Zr 0.10 -0.41 2.92; Cu 1.44 -2.47 -1.51; Cu -2.22 1.39 2.10; Cu 0.16 -0.94 -3.23; Zr 2.40 0.27 -2.39; Cu 2.30 1.30 2.24; Cu -3.09 -0.80 -1.35; Zr 0.32 -3.17 1.49"}, "moving_most_across_the_top": "the guest", "at_the_end": {"neighbours": {"Cu": {"count": 4, "shortest_Å": 2.52, "mean_Å": 2.77}, "Zr": {"count": 7, "shortest_Å": 2.61, "mean_Å": 2.95}}, "charge_e": -1.56, "volume_Å³": 25.0, "moment_μB": 0.0}, "jump_Å": 1.53, "neighbours_left_behind": 4, "other_atoms_that_moved_over_1_Å": ["Cu 1.0"], "band": [[0.0, 0.0], [0.1, 0.06], [0.3, 0.19], [0.7, 0.44], [1.1, 0.55], [1.3, 0.54], [1.5, 0.49]], "moved_with_spin": false, "rise_in_the_cell's_pressure_from_start_to_top_GPa": 0.09, "estimated_change_at_a_relaxed_volume_eV": {"barrier": 0.0}}, "notes_on_the_results": {"doubts": ["The end lies under 0.05 eV below the top, on the band or in the single points, so the guest may fall straight back."]}}, {"hop": 2, "cell": 1, "between_sites_of": "Zr", "no_barrier": "Beside this guest, a host atom (Cu) moved into the vacancy, so the guest doesn't make this hop.", "no_binding": "The vacancy didn't stay open beside this guest.", "substitution_energy_eV": {"r²SCAN": 0.79, "PBEsol": 0.87, "RPBE": 0.87}, "barrier_of_the_host's_own_atom_eV": {"r²SCAN": 0.26, "PBEsol": 0.25, "RPBE": 0.29}, "vacancy's_formation_energy_with_no_guest_eV": {"r²SCAN": 2.32, "PBEsol": 2.31, "RPBE": 2.01}, "in_r²SCAN": {"with_no_vacancy": {"distance_from_the_site_Å": 0.3, "neighbours": {"Cu": {"count": 6, "shortest_Å": 2.75, "mean_Å": 2.83}, "Zr": {"count": 7, "shortest_Å": 2.72, "mean_Å": 3.05}}, "charge_e": -1.24, "volume_Å³": 23.8, "moment_μB": 0.0}, "at_the_start": {"neighbours": {"Cu": {"count": 5, "shortest_Å": 2.68, "mean_Å": 2.75}, "Zr": {"count": 7, "shortest_Å": 2.72, "mean_Å": 2.99}}, "charge_e": null, "moment_μB": 0.0, "cell's_moment_μB": 0.8}}}, {"hop": 3, "cell": 2, "between_sites_of": "Cu", "no_barrier": "Beside this guest, a host atom (Zr) moved into the vacancy, so the guest doesn't make this hop.", "no_binding": "The vacancy didn't stay open beside this guest.", "substitution_energy_eV": {"r²SCAN": -0.26, "PBEsol": -0.11, "RPBE": -0.24}, "barrier_of_the_host's_own_atom_eV": {"PBEsol": 1.83}, "vacancy's_formation_energy_with_no_guest_eV": {"PBEsol": 1.41, "RPBE": 1.33}, "in_r²SCAN": {"with_no_vacancy": {"distance_from_the_site_Å": 0.2, "neighbours": {"Cu": {"count": 2, "shortest_Å": 2.83, "mean_Å": 2.96}, "Zr": {"count": 9, "shortest_Å": 2.68, "mean_Å": 2.86}}, "charge_e": -2.45, "volume_Å³": 27.8, "moment_μB": 0.0, "cell's_moment_μB": 1.0}, "at_the_start": {"neighbours": {"Cu": {"count": 1, "shortest_Å": 2.8, "mean_Å": 2.8}, "Zr": {"count": 9, "shortest_Å": 2.65, "mean_Å": 2.84}}, "charge_e": null, "moment_μB": 0.0, "cell's_moment_μB": 1.6, "atoms_near": "Zr -0.45 -2.31 1.22; Zr 2.03 1.63 -0.52; Zr -0.64 2.45 1.06; Cu -2.34 1.34 -0.73; Zr 1.03 -1.52 -2.21; Zr 2.46 -1.36 0.63; Zr -2.10 -1.45 -1.38; Zr 1.26 0.45 2.58; Zr -0.50 1.01 -2.68; Zr -2.53 0.09 1.70"}}}, {"hop": 4, "cell": 3, "between_sites_of": "Cu", "no_barrier": "From both sites the guest relaxed to within 1 Å of one place, so it makes no hop between them.", "no_binding": "The guest's places with and without the vacancy are 1.4 Å apart, so the difference between two sites might count as binding.", "doubts": ["At the start, the guest lies over 1 Å from its place in the hop of the host's own atom."], "substitution_energy_eV": {"r²SCAN": 0.48, "PBEsol": 0.58, "RPBE": 0.45}, "barrier_of_the_host's_own_atom_eV": {"r²SCAN": 0.12, "PBEsol": 0.07, "RPBE": 0.08}, "in_r²SCAN": {"with_no_vacancy": {"distance_from_the_site_Å": 0.1, "neighbours": {"Cu": {"count": 3, "shortest_Å": 2.51, "mean_Å": 2.61}, "Zr": {"count": 7, "shortest_Å": 2.55, "mean_Å": 2.82}}, "charge_e": null, "moment_μB": 0.0, "cell's_moment_μB": 0.4}, "at_the_start": {"neighbours": {"Cu": {"count": 4, "shortest_Å": 2.94, "mean_Å": 3.05}, "Zr": {"count": 8, "shortest_Å": 2.74, "mean_Å": 2.96}}, "charge_e": -1.88, "volume_Å³": 27.4, "moment_μB": 0.0, "cell's_moment_μB": 1.6}}}], "run_times": ["r²SCAN relaxations and elastic bands in our DFT code, for a hop into a vacancy, 6 runs (99 atoms): 26 to 68 s each on one H100.", "searches for lower electronic states, and single points in r²SCAN, PBEsol and RPBE, in our DFT code, 6 runs (99 to 100 atoms): 63 to 304 s each on one H200.", "a search for paths on the learned potential PET-MAD-S 1.6, 4 runs (99 atoms): 347 to 806 s each on 4 vCPUs (AMD EPYC).", "searches for lower electronic states, and single points in r²SCAN, PBEsol and RPBE, in our DFT code, 9 runs (99 to 100 atoms): 47 to 234 s each on one H100.", "r²SCAN relaxations in our DFT code, of a guest on the host's site, 4 runs (100 atoms): 176 to 444 s each on 8 vCPUs (AMD EPYC 9755).", "r²SCAN relaxations and elastic bands in our DFT code, for a hop into a vacancy, 2 runs (99 atoms): 30 to 34 s each on one H200.", "r²SCAN relaxation of an element's crystal in our DFT code, 3 runs (1 to 2 atoms): 9 to 13 s each on 8 vCPUs (AMD EPYC).", "PBEsol relaxation of an element's crystal in our DFT code, 3 runs (1 to 2 atoms): 7 to 9 s each on 8 vCPUs (AMD EPYC).", "RPBE relaxation of an element's crystal in our DFT code, 3 runs (1 to 2 atoms): 8 to 10 s each on 8 vCPUs (AMD EPYC)."]}